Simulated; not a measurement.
{"formula": "Mn3Pt", "space_group": "I4/mmm", "property": "magnetic moments under pressure", "method": {"name": "r²SCAN, from cells of slightly less and more volume with the shape and atoms relaxed, at 0 K", "program": "dft", "known_error": "In our tests of r²SCAN on three strongly magnetic metals, the net moment's fall with pressure was within 12% of the measured one in two of them, but three times too small in YFe₂, and in 29 crystals whose d ln m/d ln V was 1 or more, another meta-GGA found no magnetic order in half, and typically differed by a factor of two in the rest."}, "notes": ["r²SCAN can give V, Cr or Mn moments that are too large, or that the real metal lacks, and may then make it far too soft. In one test, on ten metals in which a third or more of the atoms were of those elements and had at least 1 μB, three bulk moduli were 24 to 43% below the measured ones, and the rest within 18%.", "The values leave out spin–orbit coupling.", "The remaining notes are on the crystal's structure and ground state.", "r²SCAN can give a metal moments that are too large, or that the real one lacks, and can choose the wrong order.", "r²SCAN's large moments on Mn made several metals' volumes over 5% too large in our tests."], "caution": "The crystal's structure or ground state is in some doubt; see the notes after the results.", "values": {"log_moment_slope_with_log_volume": 0.59, "hydrostatic_bulk_modulus_GPa": 123}, "measured": ["Measured on Mn3Pt (Pm-3m): bulk modulus 111 GPa."], "structure": {"cell": {"a": 3.914, "c": 7.632}, "sites": [["Mn", "2a", 0, 0, 0], ["Mn", "4d", 0, 0.5, 0.25], ["Pt", "2b", 0, 0, 0.5]], "relaxed_in": "r²SCAN", "starting_structure": "a calculated one from the Alexandria database"}, "ground_state": {"method": "r²SCAN", "program": "dft", "energy_above_hull_meV_per_atom": 0, "magnetic_order": "antiferromagnetic"}, "notes_on_the_results": {"notes": ["With 2% less and more volume (steps of 0.02 in ln V), and the shape and atoms relaxed, in the same magnetic order, the pressure changes by +2.57 and −2.35 GPa, which is a bulk modulus of 123 GPa. Each 1% of volume changes a by 0.35% and c by 0.30%.", "The integral of the spin density's size, which is 3.09 μB per atom, changes by −1.20% when squeezed and by +1.15% when stretched, so d ln m/d ln V is 0.59.", "The remaining notes are on the crystal's structure and ground state.", "A non-collinear magnetic order, of which none was calculated, is likely to be lower.", "In its magnetic order, a distortion strains the crystal by up to 2.6% and shifts atoms by up to 0.05 Å, which is averaged out in the structure that is given."]}, "run_times": {"this_property": ["r²SCAN relaxation in a fixed cell, 7 runs (8 atoms, 810 k-points, spin-polarised): from 20 s (1 step) to 41 s (5 steps) on 16 vCPUs (AMD EPYC), summing to 3.9 min."]}}